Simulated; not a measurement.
{"case": "C in place of Si at the interface of C54-TiSi₂(010) on Si(001)", "method": "The results below are calculated by density functional theory, and not measured. Each follows the name of its functional. The learned potential PET-MAD relaxed 281 starting structures. From its lowest and undistorted sites, r²SCAN in our DFT code (PAW, 500 eV, Gaussian smearing of 0.1 eV) relaxed 19 to 0.02 eV/Å on a shifted 3×3 k-mesh, and gave the listed sites' values on 5×5. The slab has a dipole correction. Its two ends are held, at the distance that PET-MAD's relaxation or else the clean cell gave, unless r²SCAN's stress across it was over 0.3 GPa and so reset that. HSE06, also in our DFT code, ran on the whole cell at r²SCAN's structures. Its value is its difference from r²SCAN on 3×3, added to r²SCAN's. Taking that on 2×2 instead moves the energies and shifts that are given by up to 0.02 eV. For 5 of HSE06's sites our DFT code warned that a state with a gap or unpaired electrons might lie lower, which wasn't pursued. Band edges are the bulk crystal's in the same functional, placed in the cell by the potential at its atoms. For the lower density, only each region's lowest site, and any undistorted rival of a distorted one, were relaxed again by r²SCAN in a wider cell, with spin where they had it and values on 3×3. The meshes leave a change of under about 0.03 eV between the densities unresolved. A site has spin only where a moment is given. Nothing has spin–orbit coupling.", "check_against_measurements": "This method failed its check against measurements: r²SCAN missed 14 segregation and partition energies at silicides and germanides by 0.46 eV (root mean square), against 0.28 eV for guessing zero, though nearly all of those rest on one study each and about half weren't at equilibrium. Its shifts at the lowest site missed 22 measured changes in the effective barrier, mostly at unknown densities of dopant, by 0.26 eV, against 0.29 eV for guessing no change, and had the right sign for only 11 of the 15 that were 0.1 eV or more. No measurement tested the segregation energy from the semiconductor's interior, which site is lowest, the barriers themselves, or any value in HSE06 or at the lower density.", "numerical_checks": "In 24 cases at contacts, r²SCAN single points in VASP came within 0.08 eV of our DFT code's for one segregation energy each and any shift, and a finer k-mesh moved those by up to 0.04 eV. A longer search found no lower site for that energy but for a form of Se in Si that only a dense sheet can take. A slab thinner by a fifth moved four dopants' energies at one contact by up to 0.07 eV from the semiconductor's interior and 0.13 eV from the metal's.", "limits": "This is one ordered interface at 0 K, with one dopant atom in each cell. It has no steps, dislocations, vacancies, clusters or second phases, which can dominate a real sample, and nothing tests whether so much of the dopant would dissolve.", "interface": "Calculated figures here are r²SCAN's, unless another method is named. C54-TiSi₂ (space group Fddd, with a = 8.23, b = 4.78 and c = 8.52 Å before straining) is laid with its (010) face on Si(001), and its [1 0 0] direction along the semiconductor's [3 1 0]. The semiconductor has r²SCAN's own lattice, and the contact is strained to fit it, by +4.6% along that direction and +1.0% across it. That leaves it under a mean tension of 5.6 GPa, which a relaxed film lacks. That stress lowers a dopant's energy inside the contact by about 0.17 eV for each 5 Å³ that it adds, and does the opposite for one that shrinks the crystal. This orientation was picked because it fits a small cell, and needn't be the one in which a real film grows. The Si ends in a plane of 5 Si, with 1 bond between those atoms. The next plane has 1 Ti, and the one over it 4 Si and 2 Ti. The bonds from the semiconductor to the contact, up to 1.2 times the sum of the covalent radii, are 18 Si–Ti of 2.52 to 3.15 Å and 6 Si–Si of 2.41 to 2.45 Å. The slab has 29 Å of the semiconductor under 17 Å of the contact. The contact's far face is held on the strained crystal's sites, and is bare. The clean slab is calculated without spin, though r²SCAN would give that face moments of up to 0.5 μB an atom. Hydrogen closes every bond of the semiconductor's far face. The learned potential PET-MAD searched over where each crystal ends and how the two lie, with single atoms of Ti and Si added or removed, and r²SCAN relaxed 10 of its lowest structures. The lowest of those was taken. Short anneals with that potential then found no lower arrangement of the same atoms. The search may have missed a lower structure, and kept only abrupt ones, so any mixing or further reaction of the two crystals is left out. The structure wasn't compared with a measured one.", "definitions": "The segregation energy is that of the cell with C on the lowest site found at the interface, less that with it on the lowest found in one side's interior, both in place of Si. It is negative where the dopant prefers the interface, which reaches from about 3.4 Å under the boundary to 4.2 Å over it. The boundary is the height at which Si, below, meets C54-TiSi₂. The energies in sites count from that lowest site at the interface. Every cell is neutral and has one dopant, so in an interior too the dopants form a sheet. Its carriers can pass to the other side, 1 to 2 nm away, so that reference isn't a bulk crystal's at a set Fermi level. The shift is the doped cell's barrier for electrons less the clean cell's, from the electrostatic potential at the deep atoms of each side, so that it includes any band bending in the first 1 to 2 nm. The barrier for holes changes by as much the other way. A barrier lies between the Fermi level and a band edge of bulk Si, and is negative where the Fermi level is in that band. C was also tried in place of Ti or as an interstitial, with DFT only where the potential put that near the lowest. Sites that replace different atoms are compared at the chemical potentials that the crystals Si and TiSi₂ set.", "warnings": ["In r²SCAN the fit leaves C54-TiSi₂ under a mean tension of 5.6 GPa, which can move a misfitting dopant's energy there by tenths of an eV from a relaxed film's.", "Some of these results are doubtful; see the notes after them."], "dopant_density_in_1e14_per_cm2": 1.35, "segregation_energy_eV": {"from the interior of Si": {"r2SCAN": -1.01, "HSE06": -1.09}, "from the interior of C54-TiSi₂": {"r2SCAN": -2.82, "HSE06": -3.25}}, "electron_barrier_shift_eV": {"r2SCAN": 0.06, "HSE06": 0.08}, "lowest_site_at_the_interface": {"relaxed_in": "r2SCAN", "place": "the second atomic layer of Si", "sort": "in place of Si", "height_over_the_boundary_A": -1.6, "neighbours": "4 Si at 1.94 to 1.97 Å", "replaces_atom": 119}, "partition_energy_eV": {"inside C54-TiSi₂ less inside Si": {"r2SCAN": 1.82, "HSE06": 2.16}}, "barriers_eV": {"r2SCAN": {"clean": {"for electrons": 0.27, "for holes": 0.51}, "doped": {"for electrons": 0.33, "for holes": 0.45}}, "HSE06": {"clean": {"for electrons": 0.38, "for holes": 0.77}, "doped": {"for electrons": 0.46, "for holes": 0.69}}}, "at_a_lower_density_in_r2SCAN": {"dopant_density_in_1e14_per_cm2": 0.67, "segregation_energy_eV": {"from the interior of Si": -0.99, "from the interior of C54-TiSi₂": -2.81}, "electron_barrier_shift_eV": 0.03, "neighbours_at_the_interface": "4 Si at 1.94 to 1.97 Å"}, "over_all_sorts_of_site_in_r2SCAN": {"lowest_sort": {"at the interface": "as an interstitial", "inside Si": "in place of Si", "inside C54-TiSi₂": "as an interstitial"}, "segregation_energy_eV": {"from the interior of Si": -1.34, "from the interior of C54-TiSi₂": -2.09}, "electron_barrier_shift_eV": -0.01}, "sites": [{"relaxed_in": "r2SCAN", "place": "the interior of Si", "sort": "in place of Si", "height_over_the_boundary_A": -15.0, "neighbours": "4 Si at 2.01 Å", "replaces_atom": 53, "counts_as_the_interface": false, "energy_eV": {"r2SCAN": 1.01, "HSE06": 1.09}}, {"relaxed_in": "r2SCAN", "place": "the seventh atomic layer of Si", "sort": "in place of Si", "height_over_the_boundary_A": -8.2, "neighbours": "4 Si at 2.00 to 2.01 Å", "replaces_atom": 67, "counts_as_the_interface": false, "energy_eV": {"r2SCAN": 0.97}}, {"relaxed_in": "r2SCAN", "place": "the third atomic layer of Si", "sort": "in place of Si", "height_over_the_boundary_A": -2.9, "neighbours": "4 Si at 1.96 to 2.03 Å", "replaces_atom": 103, "counts_as_the_interface": true, "energy_eV": {"r2SCAN": 0.57, "HSE06": 0.55}, "electron_barrier_shift_eV": {"r2SCAN": 0.08, "HSE06": 0.09}}, {"relaxed_in": "r2SCAN", "place": "the second atomic layer of Si", "sort": "in place of Si", "height_over_the_boundary_A": -1.8, "neighbours": "3 Si at 1.87 to 1.90 Å and 1 Ti at 2.38 Å", "replaces_atom": 114, "moved_off_that_site_A": 0.6, "largest_move_of_another_atom_A": 0.7, "counts_as_the_interface": true, "energy_eV": {"r2SCAN": 0.51}, "electron_barrier_shift_eV": {"r2SCAN": 0.17}}, {"relaxed_in": "r2SCAN", "place": "the second atomic layer of Si", "sort": "in place of Si", "height_over_the_boundary_A": -1.6, "neighbours": "4 Si at 1.93 to 2.02 Å and 1 Ti at 2.43 Å", "replaces_atom": 114, "largest_move_of_another_atom_A": 0.7, "counts_as_the_interface": true, "energy_eV": {"r2SCAN": 0.43}, "electron_barrier_shift_eV": {"r2SCAN": 0.1}}, {"relaxed_in": "r2SCAN", "place": "the second atomic layer of Si", "sort": "in place of Si", "height_over_the_boundary_A": -1.6, "neighbours": "4 Si at 1.94 to 1.97 Å", "replaces_atom": 119, "counts_as_the_interface": true, "energy_eV": {"r2SCAN": 0.0, "HSE06": 0.0}, "electron_barrier_shift_eV": {"r2SCAN": 0.06, "HSE06": 0.08}}, {"relaxed_in": "r2SCAN", "place": "the first atomic layer of Si", "sort": "in place of Si", "height_over_the_boundary_A": -0.5, "neighbours": "3 Si at 1.85 to 1.92 Å and 1 Ti at 2.71 Å", "replaces_atom": 115, "moved_off_that_site_A": 0.8, "counts_as_the_interface": true, "energy_eV": {"r2SCAN": 0.7}, "electron_barrier_shift_eV": {"r2SCAN": 0.04}}, {"relaxed_in": "r2SCAN", "place": "the interface", "sort": "as an interstitial", "height_over_the_boundary_A": 0.0, "neighbours": "4 Si at 1.85 to 2.03 Å and 1 Ti at 2.33 Å", "counts_as_the_interface": true, "energy_eV": {"r2SCAN": -0.33, "HSE06": -0.38}, "electron_barrier_shift_eV": {"r2SCAN": -0.01, "HSE06": -0.02}}, {"relaxed_in": "r2SCAN", "place": "the interior of C54-TiSi₂", "sort": "in place of Si", "height_over_the_boundary_A": 9.5, "neighbours": "2 Si at 2.02 to 2.05 Å and 3 Ti at 2.34 to 2.49 Å", "replaces_atom": 159, "moved_off_that_site_A": 0.7, "counts_as_the_interface": false, "energy_eV": {"r2SCAN": 2.91}}, {"relaxed_in": "r2SCAN", "place": "the interior of C54-TiSi₂", "sort": "as an interstitial", "height_over_the_boundary_A": 9.5, "neighbours": "4 Si at 1.84 to 2.16 Å and 3 Ti at 2.40 to 2.45 Å", "counts_as_the_interface": false, "energy_eV": {"r2SCAN": 1.79}}, {"relaxed_in": "r2SCAN", "place": "the interior of C54-TiSi₂", "sort": "as an interstitial", "height_over_the_boundary_A": 9.6, "neighbours": "4 Si at 1.93 to 2.02 Å and 4 Ti at 2.41 to 2.73 Å", "counts_as_the_interface": false, "energy_eV": {"r2SCAN": 1.76}}, {"relaxed_in": "r2SCAN", "place": "the interior of C54-TiSi₂", "sort": "in place of Si", "height_over_the_boundary_A": 10.8, "neighbours": "3 Si at 1.93 to 1.94 Å and 4 Ti at 2.52 to 2.64 Å", "replaces_atom": 159, "moved_off_that_site_A": 1.8, "counts_as_the_interface": false, "energy_eV": {"r2SCAN": 2.82, "HSE06": 3.25}}], "change_in_an_electrons_potential_energy": {"about": "In r²SCAN, with the dopant on that lowest site: the median over the other atoms in slices of 4 Å, against the deep atoms of Si.", "height_over_the_boundary_A": [-29, -26, -22, -18, -14, -10, -6, -2, 2, 6, 10, 14, 17], "eV": [0.0, 0.0, 0.0, 0.0, 0.0, 0.0, 0.01, -0.02, -0.03, -0.06, -0.06, -0.06, -0.06]}, "structures": {"about": "Cartesian positions in Å, both relaxed in r²SCAN. The doped one has the lowest site at the interface, and began from PET-MAD's relaxed structure. Atoms count from 1.", "cell": [[3.8496, 7.6993, 0.0], [-7.6993, 3.8496, 0.0], [0.0, 0.0, 59.586]], "boundary_z": 36.43, "held_atoms": [1, 2, 9, 10, 17, 18, 25, 26, 33, 34, 41, 42, 43, 44, 45, 46, 47, 48, 49, 50, 173, 174, 175, 176, 177, 178, 200, 201, 202, 203, 204, 205], "clean": ["Si -3.531 3.839 7.873", "Si -3.879 5.763 9.159", "Si -1.948 1.913 10.519", "Si -1.911 3.838 11.879", "Si -3.836 11.537 13.239", "Si 0.011 1.913 14.600", "Si -1.914 9.612 15.961", "Si -5.763 3.837 17.322", "Si -3.531 7.689 7.875", "Si -3.879 9.614 9.160", "Si -1.949 5.763 10.519", "Si -1.911 7.688 11.878", "Si 0.014 3.838 13.239", "Si 0.011 5.762 14.600", "Si -5.763 5.762 15.961", "Si -5.763 7.687 17.322", "Si -7.380 3.839 7.875", "Si -0.028 1.913 9.161", "Si -1.948 9.613 10.519", "Si -5.760 3.838 11.879", "Si 0.014 7.687 13.239", "Si 0.011 9.612 14.600", "Si 1.936 5.762 15.961", "Si 1.936 7.686 17.322", "Si 0.321 3.838 7.875", "Si -0.029 5.763 9.159", "Si -5.798 5.763 10.520", "Si -5.761 7.688 11.879", "Si -3.836 3.838 13.240", "Si -3.839 5.763 14.600", "Si -1.914 1.912 15.961", "Si -1.913 3.837 17.321", "Si 0.317 7.688 7.872", "Si -0.027 9.613 9.159", "Si 1.900 5.764 10.519", "Si 1.938 7.688 11.879", "Si -3.836 7.688 13.239", "Si -3.838 9.612 14.600", "Si -1.914 5.762 15.961", "Si -1.913 7.687 17.322", "H -2.058 3.840 7.670", "H -4.098 3.837 6.500", "H -4.095 7.688 6.501", "H -2.058 7.689 7.674", "H -5.907 3.838 7.671", "H 3.602 7.690 6.502", "H -0.246 3.837 6.502", "H 1.794 3.838 7.672", "H 1.790 7.686 7.668", "H -0.251 7.690 6.500", "Si 0.012 7.686 18.684", "Si 0.012 9.612 20.044", "Si 1.936 5.760 21.405", "Si 1.936 7.684 22.766", "Si -3.835 7.686 24.127", "Si -3.837 9.610 25.489", "Si -1.905 5.751 26.850", "Si -1.908 7.671 28.208", "Si 0.021 3.839 29.586", "Si -3.837 3.837 18.683", "Si -3.837 5.761 20.044", "Si -1.913 1.911 21.406", "Si -1.912 3.836 22.767", "Si -3.840 11.534 24.127", "Si 0.008 1.909 25.487", "Si -1.916 9.605 26.854", "Si -5.755 3.841 28.201", "Si 0.012 7.683 29.579", "Si -3.838 7.686 18.683", "Si -3.838 9.611 20.044", "Si -1.913 5.761 21.406", "Si -1.911 7.687 22.766", "Si 0.015 3.834 24.127", "Si 0.018 5.758 25.489", "Si -5.761 5.760 26.838", "Si -5.768 7.680 28.202", "Si -3.844 3.828 29.583", "Si -3.838 11.536 18.683", "Si 0.012 1.912 20.044", "Si -1.912 9.611 21.405", "Si -5.764 3.837 22.766", "Si 0.012 7.685 24.130", "Si 0.008 9.612 25.489", "Si 1.941 5.765 26.854", "Si 1.934 7.698 28.210", "Si -3.843 7.651 29.551", "Si 0.011 3.836 18.683", "Si 0.012 5.761 20.044", "Si -5.762 5.761 21.404", "Si -5.760 7.684 22.766", "Si -3.839 3.836 24.126", "Si -3.831 5.761 25.487", "Si -1.919 1.918 26.850", "Si -1.911 3.834 28.227", "Si -7.679 3.871 29.552", "Si 0.011 5.763 30.950", "Si -5.757 5.755 32.384", "Si -5.655 7.774 33.661", "Si -3.944 3.662 35.020", "Si -4.582 5.644 36.228", "Si 0.014 9.603 30.949", "Si 1.999 5.780 32.226", "Si 2.007 7.657 33.621", "Si -3.801 7.712 35.158", "Si -3.839 9.612 36.748", "Si -3.857 5.744 30.957", "Si -1.898 1.907 32.310", "Si -1.922 3.835 33.662", "Si 3.833 7.658 35.160", "Si 0.685 2.072 36.230", "Si -3.834 9.611 30.833", "Si -1.931 5.760 32.307", "Si -1.978 7.708 33.617", "Si 0.112 4.029 34.951", "Si -0.353 5.997 36.362", "Si 0.034 1.926 30.965", "Si -1.970 9.592 32.232", "Si -5.851 3.742 33.677", "Si 0.014 7.683 34.804", "Si 0.394 9.356 36.374", "Ti -2.752 6.849 37.665", "Ti -5.762 5.777 38.760", "Si 1.625 6.012 37.725", "Si -0.051 3.373 38.125", "Si -2.544 2.439 38.929", "Si -1.269 5.300 38.936", "Ti -4.808 2.893 40.024", "Ti -3.836 9.631 41.186", "Si -0.351 2.052 40.127", "Si 2.253 7.442 40.070", "Si -0.561 6.504 41.273", "Si 0.587 8.920 41.274", "Ti -2.869 6.760 42.425", "Si 1.619 6.043 42.448", "Si 0.325 3.584 42.434", "Ti -1.080 0.867 37.678", "Ti 0.019 7.718 38.804", "Si -3.754 4.366 38.090", "Si -1.603 9.394 37.723", "Si -4.512 8.205 38.916", "Si -3.165 11.054 38.918", "Ti 0.992 4.835 40.039", "Ti -1.911 3.861 41.201", "Si -2.228 7.977 40.060", "Si -3.476 5.657 40.122", "Si -6.337 4.548 41.267", "Si -5.185 7.016 41.266", "Ti -0.953 0.960 42.428", "Si -4.145 4.136 42.434", "Si -1.593 9.377 42.445", "Ti -1.884 3.823 36.472", "Ti -5.761 5.784 43.600", "Si -2.524 2.618 43.611", "Si -1.297 5.104 43.611", "Ti -4.798 2.901 44.789", "Ti -3.836 9.634 45.983", "Si -0.323 2.212 44.799", "Si 2.271 7.431 44.808", "Si -0.603 6.457 45.992", "Si 0.631 8.962 45.993", "Ti -2.872 6.744 47.177", "Ti -5.760 5.784 48.353", "Si 1.600 6.068 47.183", "Si 0.354 3.576 47.178", "Si -2.526 2.635 48.361", "Si -1.295 5.084 48.361", "Ti -4.799 2.898 49.555", "Ti -3.835 9.633 50.735", "Si -0.326 2.189 49.562", "Si 2.277 7.450 49.563", "Si -0.602 6.476 50.767", "Si 0.631 8.942 50.768", "Ti -2.873 6.745 51.897", "Ti -5.760 5.783 53.086", "Si 1.596 6.060 51.897", "Si 0.357 3.582 51.898", "Si -2.529 2.619 53.086", "Si -1.290 5.097 53.085", "Ti 0.013 7.712 43.602", "Si -4.449 8.388 43.618", "Si -3.224 10.879 43.618", "Ti 0.976 4.818 44.790", "Ti -1.911 3.860 45.987", "Si -2.244 7.988 44.808", "Si -3.498 5.507 44.798", "Si -6.380 4.536 45.990", "Si -5.141 7.033 45.989", "Ti -0.950 0.975 47.177", "Ti 0.014 7.709 48.352", "Si -4.176 4.143 47.178", "Si -1.573 9.350 47.183", "Si -4.449 8.405 48.363", "Si -3.222 10.862 48.363", "Ti 0.977 4.819 49.555", "Ti -1.911 3.859 50.736", "Si -2.249 7.967 49.563", "Si -3.495 5.529 49.562", "Si -6.375 4.555 50.769", "Si -5.145 7.012 50.770", "Ti -0.948 0.971 51.897", "Ti 0.014 7.708 53.086", "Si -4.179 4.135 51.897", "Si -1.568 9.356 51.898", "Si -4.454 8.393 53.086", "Si -3.215 10.872 53.085"], "doped": ["Si -3.531 3.839 8.104", "Si -3.879 5.763 9.390", "Si -1.949 1.916 10.751", "Si -1.912 3.841 12.111", "Si -3.836 11.542 13.473", "Si 0.010 1.919 14.834", "Si -1.915 9.620 16.196", "Si -5.764 3.846 17.557", "Si -3.531 7.689 8.106", "Si -3.879 9.614 9.391", "Si -1.950 5.765 10.750", "Si -1.912 7.691 12.110", "Si 0.013 3.843 13.473", "Si 0.010 5.769 14.834", "Si -5.764 5.770 16.196", "Si -5.764 7.696 17.557", "Si -7.380 3.839 8.106", "Si -0.028 1.913 9.392", "Si -1.948 9.615 10.750", "Si -5.761 3.841 12.111", "Si 0.013 7.693 13.472", "Si 0.010 9.618 14.834", "Si 1.935 5.771 16.196", "Si 1.936 7.696 17.558", "Si 0.321 3.838 8.106", "Si -0.029 5.763 9.390", "Si -5.798 5.765 10.752", "Si -5.761 7.691 12.111", "Si -3.836 3.843 13.473", "Si -3.839 5.769 14.834", "Si -1.914 1.921 16.196", "Si -1.914 3.846 17.557", "Si 0.317 7.688 8.103", "Si -0.027 9.613 9.390", "Si 1.900 5.766 10.751", "Si 1.938 7.691 12.112", "Si -3.836 7.693 13.472", "Si -3.839 9.618 14.834", "Si -1.914 5.771 16.196", "Si -1.914 7.696 17.558", "H -2.058 3.840 7.901", "H -4.098 3.837 6.731", "H -4.095 7.688 6.732", "H -2.058 7.689 7.905", "H -5.907 3.838 7.902", "H 3.602 7.690 6.733", "H -0.246 3.837 6.733", "H 1.794 3.838 7.903", "H 1.790 7.686 7.899", "H -0.251 7.690 6.731", "Si 0.011 7.698 18.920", "Si 0.011 9.624 20.281", "Si 1.935 5.774 21.643", "Si 1.935 7.700 23.003", "Si -3.835 7.705 24.367", "Si -3.840 9.627 25.736", "Si -1.910 5.779 27.088", "Si -1.922 7.701 28.452", "Si -0.003 3.822 29.824", "Si -3.839 3.848 18.919", "Si -3.840 5.773 20.281", "Si -1.913 1.926 21.643", "Si -1.914 3.851 23.005", "Si -3.842 11.549 24.367", "Si 0.006 1.927 25.725", "Si -1.914 9.632 27.098", "Si -5.749 3.873 28.447", "Si 0.005 7.701 29.810", "Si -3.839 7.697 18.919", "Si -3.839 9.623 20.281", "Si -1.915 5.775 21.642", "Si -1.914 7.701 23.002", "Si 0.010 3.854 24.367", "Si 0.014 5.781 25.728", "Si -5.763 5.782 27.075", "Si -5.780 7.692 28.451", "Si -3.825 3.882 29.813", "Si -3.839 11.547 18.919", "Si 0.012 1.924 20.281", "Si -1.914 9.625 21.642", "Si -5.765 3.849 23.006", "Si 0.010 7.702 24.364", "Si 0.007 9.624 25.729", "Si 1.933 5.777 27.099", "Si 1.940 7.705 28.460", "Si -3.859 7.699 29.806", "Si 0.011 3.848 18.919", "Si 0.010 5.773 20.281", "Si -5.764 5.775 21.645", "Si -5.763 7.701 23.007", "Si -3.839 3.850 24.367", "Si -3.834 5.778 25.724", "Si -1.918 1.924 27.089", "Si -1.911 3.851 28.446", "Si -7.665 3.873 29.810", "Si -0.005 5.756 31.154", "Si -5.752 5.763 32.591", "Si -5.582 7.784 33.825", "Si -4.037 3.595 35.355", "Si -4.740 5.768 36.275", "Si 0.013 9.648 31.145", "Si 1.944 5.823 32.463", "Si 1.671 7.657 33.928", "Si -3.647 7.753 35.269", "Si -3.849 9.653 36.817", "Si -3.835 5.799 31.204", "Si -1.962 1.895 32.565", "Si -1.965 3.859 33.852", "Si 3.669 7.692 35.266", "Si 0.614 2.156 36.275", "Si -3.825 9.638 31.136", "Si -1.899 5.816 32.563", "Si -1.643 7.740 33.936", "Si 0.129 4.164 35.023", "Si -0.357 6.265 36.257", "Si 0.002 1.912 31.230", "Si -1.906 9.598 32.499", "Si -5.890 3.772 33.903", "C 0.015 7.676 34.933", "Si 0.411 9.030 36.291", "Ti -2.770 6.801 37.651", "Ti -5.768 5.759 38.792", "Si 1.596 5.992 37.713", "Si -0.012 3.408 38.192", "Si -2.526 2.500 38.913", "Si -1.289 5.268 38.932", "Ti -4.805 2.891 39.999", "Ti -3.837 9.620 41.187", "Si -0.371 2.022 40.140", "Si 2.229 7.420 40.069", "Si -0.568 6.492 41.264", "Si 0.587 8.928 41.268", "Ti -2.868 6.748 42.411", "Si 1.619 6.041 42.448", "Si 0.337 3.581 42.427", "Ti -1.068 0.884 37.684", "Ti 0.017 7.719 38.757", "Si -3.867 4.298 37.918", "Si -1.582 9.414 37.698", "Si -4.491 8.185 38.938", "Si -3.188 11.047 38.954", "Ti 1.010 4.848 40.044", "Ti -1.906 3.854 41.203", "Si -2.213 7.990 40.042", "Si -3.489 5.586 40.081", "Si -6.330 4.545 41.271", "Si -5.176 6.991 41.257", "Ti -0.955 0.950 42.427", "Si -4.141 4.128 42.431", "Si -1.594 9.366 42.439", "Ti -1.826 3.734 36.535", "Ti -5.758 5.774 43.599", "Si -2.520 2.611 43.610", "Si -1.295 5.098 43.607", "Ti -4.797 2.896 44.786", "Ti -3.835 9.627 45.981", "Si -0.321 2.205 44.797", "Si 2.272 7.424 44.806", "Si -0.600 6.456 45.988", "Si 0.630 8.953 45.990", "Ti -2.871 6.740 47.174", "Ti -5.759 5.780 48.352", "Si 1.601 6.061 47.180", "Si 0.356 3.571 47.175", "Si -2.525 2.631 48.359", "Si -1.296 5.079 48.359", "Ti -4.798 2.896 49.555", "Ti -3.835 9.630 50.734", "Si -0.324 2.188 49.561", "Si 2.277 7.447 49.562", "Si -0.602 6.475 50.767", "Si 0.630 8.938 50.767", "Ti -2.873 6.745 51.897", "Ti -5.760 5.783 53.086", "Si 1.596 6.060 51.897", "Si 0.357 3.582 51.898", "Si -2.529 2.619 53.086", "Si -1.290 5.097 53.085", "Ti 0.013 7.707 43.598", "Si -4.447 8.377 43.615", "Si -3.223 10.870 43.616", "Ti 0.977 4.811 44.789", "Ti -1.909 3.855 45.985", "Si -2.243 7.982 44.802", "Si -3.494 5.503 44.795", "Si -6.379 4.528 45.989", "Si -5.139 7.027 45.987", "Ti -0.948 0.970 47.175", "Ti 0.014 7.704 48.350", "Si -4.175 4.139 47.174", "Si -1.570 9.347 47.178", "Si -4.449 8.401 48.360", "Si -3.220 10.858 48.360", "Ti 0.977 4.817 49.555", "Ti -1.911 3.856 50.734", "Si -2.248 7.965 49.560", "Si -3.495 5.525 49.561", "Si -6.376 4.551 50.769", "Si -5.145 7.011 50.769", "Ti -0.948 0.971 51.897", "Ti 0.014 7.708 53.086", "Si -4.179 4.135 51.897", "Si -1.568 9.356 51.898", "Si -4.454 8.393 53.086", "Si -3.215 10.872 53.085"]}, "notes_on_the_results": {"warnings": ["At the interface r²SCAN puts C 0.33 eV lower as an interstitial, so the main values aren't those of its lowest site.", "Inside C54-TiSi₂, r²SCAN puts C 1.06 eV lower as an interstitial, so the main value from there isn't counted from its lowest site."]}, "run_times": ["r²SCAN relaxation in our DFT code, 29 runs (205 to 206 atoms): 243 to 937 s each on 16 vCPUs (AMD EPYC).", "search of the dopant's sites with the learned potential PET-MAD (205 atoms): 1,104 s on 16 vCPUs (AMD EPYC).", "r²SCAN single point in our DFT code, 26 runs (2 to 206 atoms): 3 to 646 s each on 16 vCPUs (AMD EPYC).", "run in our DFT code that needed a larger machine, 3 runs (205 atoms): 490 to 768 s each on 16 vCPUs (AMD EPYC).", "r²SCAN single point in our DFT code, 7 runs (205 to 410 atoms): 261 to 676 s each on 32 vCPUs (AMD EPYC).", "HSE06 single point in our DFT code, 12 runs (205 to 206 atoms): 170 to 591 s each on 32 vCPUs (AMD EPYC).", "HSE06 single point in our DFT code (2 atoms): 7 s on 16 vCPUs (AMD EPYC).", "r²SCAN relaxation in our DFT code, 4 runs (410 atoms): 339 to 527 s each on 32 vCPUs (AMD EPYC).", "r²SCAN band edges of a bulk crystal in our DFT code, 2 runs (2 atoms): 5 s each on 16 vCPUs (AMD EPYC).", "HSE06 band edges of a bulk crystal in our DFT code (2 atoms): 7 s on 16 vCPUs (AMD EPYC)."]}